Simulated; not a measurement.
{"formula": "PbO2", "space_group": "Pa-3", "property": "surface energy and work function", "of": {"face": "(3 1 1)", "termination": "O, with Pb2O2 at 0.53 Å beneath it as cut"}, "method": {"name": "r²SCAN on a slab", "program": "dft", "known_error": "In our r²SCAN tests, work functions were 0.2 eV too low on average and up to 0.7 (37 faces of 16 crystals), and five elements' mean surface energies within 21% of measurement; compounds' are untested."}, "notes": ["The surface stress is rough: in our test on one face of a metal, it went from 0.8 to 1.9 N/m with the mesh and the thickness.", "The cut breaks 16.7 Pb–O (2.19 Å) bonds per nm², for the two new faces together.", "The slab is bare and stoichiometric. A learned potential (PET-OMat) chose its cut and starting positions, from which r²SCAN relaxed it. A reconstruction may have been missed, and no other thickness was tried.", "The values leave out spin–orbit coupling."], "caution": "Some of these results are doubtful; see the notes after them.", "structure": {"cell": {"a": 5.367}, "sites": [["Pb", "4a", 0, 0, 0], ["O", "8c", 0.3369, 0.3369, 0.3369]], "relaxed_in": "r²SCAN", "starting_structure": "a calculated one from the Materials Cloud three-dimensional crystals database, as copied in the data set Massive Atomic Diversity", "slab": {"atoms": 84, "thickness_A": 11.3, "surface_cell": {"a": 7.59, "b": 13.15, "gamma": 73.2}}}, "values": {"surface_energy_J_per_m2": 0.85, "work_function_eV": 6.64, "tensile_surface_stress_averaged_over_directions_N_per_m": 0.0, "outer_atoms_move_out_from_slab_middle_A": {"O": {"least": -0.23, "greatest": 0.51}}}, "ground_state": {"method": "r²SCAN", "program": "dft", "energy_above_hull_meV_per_atom": 35, "magnetic_order": "none"}, "notes_on_the_results": {"notes": ["Relaxing forms new O–O bonds of 1.36 Å.", "It moves O atoms by up to 1.2 Å, so the values are of a face that has rearranged, and may no longer end as it was cut.", "The slab has a gap of 0.18 eV, at whose middle the Fermi level is taken.", "The remaining notes are on the crystal's structure and ground state.", "The crystal lies 35 meV per atom above another structure of this formula, a measured one (COD 9014175) in space group P4_2/mnm.", "The ground state's bands, in r²SCAN, touch or overlap only slightly, and that functional can close a real gap."]}, "run_times": {"this_property": ["The learned potential PET-OMat, first guess at the structure, which DFT may not use (12 atoms): 8 s on 4 vCPUs (AMD EPYC).", "The learned potential PET-OMat, screening and relaxations of candidate slabs, 4 runs (at most 112 atoms): from 58 s (1 face) to 4.0 min (9 faces) on 16 vCPUs (AMD EPYC), summing to 7.3 min.", "r²SCAN relaxation in a fixed cell (84 atoms, 15 k-points, cell with vacuum, 10 steps): 7 s on one H100 GPU.", "r²SCAN relaxation in a fixed cell, 2 runs (cell with vacuum): 18 s (48 atoms, 25 k-points, 5 steps) and 83 s (24 atoms, 49 k-points, 15 steps) on 16 vCPUs (AMD EPYC).", "r²SCAN single point, 2 runs (cell with vacuum): 25 s (48 atoms, 64 k-points) and 2.0 min (84 atoms, 40 k-points) on 16 vCPUs (AMD EPYC).", "r²SCAN single point, 4 runs: from 26 s (12 atoms, 1,573 k-points) to 3.8 min (24 atoms, 121 k-points, cell with vacuum) on 4 vCPUs, summing to 8.9 min.", "r²SCAN single point with band energies (84 atoms, 40 k-points, bands at 17 k-points, cell with vacuum): 7 s on one H100 GPU.", "r²SCAN single point with band energies (48 atoms, 64 k-points, bands at 8 k-points, cell with vacuum): 34 s on 16 vCPUs (AMD EPYC).", "Together these used 3.8 vCPU-hours and 14 s of an H100.", "These runs were for 3 cuts of its faces together."]}}